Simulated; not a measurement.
{"formula": "LiRh3Sn5", "space_group": "Pbcm", "property": "electric field gradients and quadrupole couplings", "method": {"name": "r²SCAN", "program": "dft", "known_error": "In our tests on 74 crystals, 83 quadrupole couplings of various elements lay typically 10% from the measured ones, and within 25% four times in five, though small ones can be far off."}, "notes": ["The gradients are for atoms at rest. Vzz is the tensor's principal value of largest size. A coupling is the size of eQVzz/h, for the isotope's tabulated quadrupole moment Q (Stone, IAEA, INDC(NDS)-0833, 2021). A site's number counts its element's sites in the structure's order.", "Spin–orbit coupling is left out, which can move the gradients at and beside Sn. In our tests it moved some heavy elements' by next to nothing, and Bi's in Bi₂Se₃ by over half."], "caution": "Some of these results are doubtful; see the notes after them.", "values": {"sites": {"Li": {"Vzz_1e21_V_per_m2": 0.18, "asymmetry": 0.2, "Vzz_axis": "at 83° to its shortest bond (to Rh)", "isotope": "7Li", "quadrupole_coupling_size_MHz": 0.175, "highest_NQR_line_MHz": 0.088}, "Rh1": {"Vzz_1e21_V_per_m2": 2.66, "asymmetry": 0.94}, "Rh2": {"Vzz_1e21_V_per_m2": -3.45, "asymmetry": 0.22}, "Sn1": {"Vzz_1e21_V_per_m2": -21.7, "asymmetry": 0.57}, "Sn2": {"Vzz_1e21_V_per_m2": -22.4, "asymmetry": 0.69}, "Sn3": {"Vzz_1e21_V_per_m2": -8.18, "asymmetry": 0.84}}}, "structure": {"cell": {"a": 5.434, "b": 9.791, "c": 12.862}, "sites": [["Li", "4d", 0.0931, 0.1105, 0.25], ["Rh", "4d", 0.4048, 0.6972, 0.25], ["Rh", "8e", 0.1473, 0.5523, 0.0778], ["Sn", "4d", 0.341, 0.4264, 0.25], ["Sn", "8e", 0.1255, 0.6738, 0.6122], ["Sn", "8e", 0.3673, 0.1267, 0.0634]], "relaxed_in": "r²SCAN", "starting_structure": "a calculated one from the Materials Project"}, "ground_state": {"method": "r²SCAN", "program": "dft", "energy_above_hull_meV_per_atom": 0, "magnetic_order": "none"}, "notes_on_the_results": {"notes": ["At Rh1, Rh2, Sn1, Sn2 and Sn3, a coarser mesh of k-points may change the gradient by up to a quarter, or by 0.04 × 10²¹ V/m² where it is small.", "Where the asymmetry is near 1, Vzz's sign and axis say little."]}, "run_times": {"this_property": ["r²SCAN single point with electric field gradients, 2 runs (36 atoms): 32 s (144 k-points) and 43 s (90 k-points) on 16 vCPUs (Intel Xeon)."]}}